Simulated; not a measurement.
{"material": "amorphous SiO₂/largely crystalline HfO₂ with an oxide layer of 50% Mg and 50% Ti", "family": "dipole layers between amorphous silica and largely crystalline hafnia", "design": {"dopant": "Mg", "codopant": "Ti", "share": 50}, "added_cations_1e14_per_cm2": {"Mg": 3.63, "Ti": 3.63}, "method": "Learned potentials made this structure. NEP89 quenched the two films, and PET-MAD relaxed them, and then, with every mass set to 25 u, melted the middle of the stack at 5000 K, held it at 3200 K for 4.5 ps, cooled it to 1400 K in 9 ps and then to 100 K, and relaxed it. r²SCAN at 500 eV (PAW, Γ point, dipole correction) then relaxed it for up to 12 steps, towards 0.12 eV/Å. Atoms tagged 0 stayed where the potentials put them, and those tagged 2 moved as one body. The undoped stacks' and crystalline oxides' values were calculated beforehand in the DFT code, with the same PAW files. A threshold shift is the vacuum step of a blank, which is the same stack with a layer of HfO₂, less this stack's.", "check_against_measurements": "This method missed its check: for six elements, differences between mean shifts were 0.32 V off, where 0.25 was allowed and predicting no change gives 0.44. That supports a large change's direction, and not its size. The other quantities are unchecked. Measured with Ti alone, in other stacks: about +0.25 V for 1 nm of its oxide (Maeng et al., Applied Physics Letters 96, 082905, 2010).", "limits": "There is no silicon channel, gate metal or fixed charge, and the layer was put at the interface by hand. The potentials have no explicit long-range electrostatics. PET-MAD's energies favour large dipoles more than r²SCAN's do, so it probably exaggerates differences between layers. The slab's free faces can set its gap. The melt's height is fixed by an assumed volume for each oxide, which the added thickness mostly repeats.", "note": "This is one small glass. Its step scatters from glass to glass by 0.6 to 1.2 V, depending on the layer, so only the mean of many is a prediction. A state's shares are as the DFT code divides it among the atoms, and another division would give other shares.", "zero_of_the_shifts": "The blank only adds HfO₂ to HfO₂, which should shift nothing, yet its vacuum step lies 0.26 ± 0.05 V from that of the stack with no layer, for an unknown cause. So the zero of these shifts is unsure by about that much, and those from the blank were mostly more negative than the measured ones. This layer's mean shift is negative from the blank and positive from the stack with no layer, so the calculation doesn't show which way it moves a threshold.", "threshold_shift_of_all_cells_V": {"mean": -0.203, "standard_error": 0.084, "cells": 128, "mean_from_the_stack_with_no_layer": 0.062}, "r2SCAN": {"vacuum_step_hafnia_less_silica_eV": -1.667, "slab_gap_eV": 2.325, "highest_filled_state_shares": {"O": 0.94, "Si": 0.04, "Hf": 0.0, "Mg": 0.01, "Ti": 0.0}, "lowest_empty_state_shares": {"O": 0.24, "Si": 0.0, "Hf": 0.06, "Mg": 0.0, "Ti": 0.69}, "threshold_shift_V": 0.142, "largest_force_left_eV_per_angstrom": 0.102, "dopants": {"Mg": {"effective_coordination_number": 4.5, "oxygen_bond_angstrom": 2.039, "share_of_its_oxygens_on_Si": 0.41, "share_of_its_oxygens_on_Hf": 0.65}, "Ti": {"effective_coordination_number": 4.04, "oxygen_bond_angstrom": 1.826, "share_of_its_oxygens_on_Si": 0.44, "share_of_its_oxygens_on_Hf": 0.56}}, "Si_O_Si_bridges": 41, "oxygens_on_one_Si": 14, "O_O_bonds": 0}, "structure_from_the_learned_potentials": {"cell_angstrom": [10.5, 10.5, 28.0], "elements": "O Si Si O O O Si O O O O Si O Si Si O Si Si O O O Si Si O O O O O O O O O Si O O O Si Si O O O Si O O O O Si O Si O Si O O O O Si O O Si Si O O Si Si O O Si O Si O O O Hf O O Hf O O Hf O O O Hf Hf Hf O O Hf O O Hf O O Hf O O O Hf O O O O O O Hf Hf O O O O O O O O O O O Hf Hf O O O O O O Hf Hf O O Hf O O Hf Hf Hf O O O O Hf O Hf Hf Hf O O Mg O O O O Ti O Ti O Mg Ti Mg O O O Mg O Ti", "tags": "11011110011110101111101110110111100101000000001100000110011111001001000012212211222112212211122211111112211121121222122111212212221122222111122111111111111111111111", "positions_angstrom": [[1.563, 2.559, 9.236], [2.592, 5.996, 10.791], [0.545, 3.571, 8.608], [9.288, 1.398, 13.707], [10.474, 4.326, 9.926], [7.106, 0.335, 12.687], [6.053, 0.562, 13.9], [4.433, 6.752, 5.022], [5.133, 9.379, 5.517], [8.598, 6.529, 9.499], [4.914, 5.538, 9.271], [6.813, 2.748, 10.787], [3.189, 4.584, 11.134], [8.955, 9.348, 6.658], [9.882, 8.967, 11.429], [5.259, 4.156, 5.077], [0.049, 4.903, 11.447], [8.174, 6.598, 11.068], [10.349, 8.674, 9.88], [3.766, 1.345, 9.236], [8.26, 2.343, 11.408], [8.358, 6.497, 7.912], [3.036, 0.701, 12.829], [5.881, 3.282, 11.978], [4.577, 1.023, 13.338], [4.256, 7.725, 7.459], [6.952, 4.036, 9.761], [0.482, 4.014, 12.74], [6.817, 6.023, 7.835], [5.635, 8.672, 12.653], [9.084, 5.481, 11.804], [9.432, 0.034, 11.417], [5.154, 0.542, 9.224], [9.848, 2.943, 7.634], [9.446, 10.3, 7.872], [3.054, 9.644, 12.384], [4.066, 5.213, 5.456], [2.314, 1.345, 9.906], [5.896, 3.523, 7.488], [5.955, 1.586, 5.562], [10.474, 4.151, 5.345], [6.244, 3.152, 5.942], [1.408, 8.662, 7.695], [2.59, 8.597, 5.454], [10.284, 9.016, 5.733], [8.441, 7.936, 7.232], [4.916, 8.968, 15.768], [0.389, 8.683, 12.599], [6.064, 0.06, 6.176], [7.864, 3.404, 5.755], [1.165, 8.214, 6.162], [2.559, 4.74, 5.008], [1.379, 4.453, 7.511], [4.932, 9.644, 10.018], [2.509, 1.488, 11.516], [1.242, 4.994, 5.959], [0.971, 6.608, 5.991], [2.576, 6.47, 9.196], [8.546, 1.014, 12.303], [0.387, 9.594, 8.677], [5.663, 3.658, 18.576], [6.274, 1.478, 9.923], [9.262, 3.897, 6.42], [3.867, 6.323, 8.248], [1.415, 0.097, 9.408], [5.434, 0.229, 7.676], [4.122, 8.143, 5.861], [1.09, 6.183, 11.412], [6.134, 4.733, 8.549], [9.126, 5.378, 7.062], [7.634, 10.082, 6.019], [3.843, 5.244, 7.054], [4.159, 5.556, 15.383], [5.545, 7.678, 21.175], [5.544, 10.402, 20.982], [0.589, 7.563, 17.337], [9.045, 7.678, 21.174], [7.297, 5.192, 22.937], [8.657, 2.293, 15.294], [10.076, 5.998, 14.731], [9.047, 10.401, 20.982], [0.294, 2.751, 22.987], [9.045, 3.899, 22.564], [9.144, 5.364, 18.856], [5.621, 10.367, 18.687], [3.794, 5.192, 22.937], [9.043, 2.427, 21.174], [0.827, 4.568, 14.595], [3.794, 8.001, 22.989], [7.294, 2.75, 22.992], [8.95, 10.432, 18.829], [3.83, 5.116, 17.341], [8.209, 3.99, 17.57], [9.046, 9.148, 22.565], [0.295, 8.0, 22.988], [0.296, 10.443, 22.939], [8.515, 8.079, 11.596], [0.569, 2.43, 17.726], [6.718, 1.818, 14.716], [5.325, 5.446, 13.619], [9.16, 6.64, 17.26], [3.748, 6.287, 19.414], [2.369, 5.811, 14.453], [0.294, 5.193, 22.937], [2.045, 3.898, 22.563], [8.059, 5.806, 15.762], [8.875, 1.364, 17.204], [5.13, 8.969, 17.362], [7.295, 10.441, 22.939], [1.557, 0.62, 17.032], [1.322, 5.727, 16.983], [9.046, 5.152, 20.979], [3.726, 0.525, 19.202], [2.046, 10.401, 20.982], [5.545, 5.152, 20.981], [5.545, 2.427, 21.176], [7.322, 6.202, 19.344], [5.545, 3.899, 22.564], [7.294, 6.563, 21.463], [3.673, 7.068, 11.439], [5.743, 1.436, 17.348], [0.386, 6.472, 19.297], [2.045, 2.427, 21.174], [10.386, 9.18, 18.434], [3.795, 2.751, 22.99], [3.794, 1.312, 21.465], [2.138, 5.093, 18.683], [7.295, 8.0, 22.991], [2.044, 5.152, 20.98], [2.045, 9.148, 22.564], [0.322, 1.103, 19.307], [7.365, 9.364, 18.79], [0.294, 6.562, 21.463], [5.546, 9.149, 22.565], [0.293, 1.312, 21.464], [2.044, 7.679, 21.172], [3.795, 10.442, 22.94], [4.869, 7.532, 15.02], [2.415, 3.108, 18.021], [1.928, 10.125, 18.865], [6.642, 6.351, 11.576], [7.294, 1.313, 21.465], [3.794, 6.563, 21.463], [5.498, 5.647, 18.592], [7.592, 7.149, 14.403], [7.926, 4.059, 14.785], [4.218, 2.992, 17.15], [2.278, 8.42, 18.04], [6.012, 9.888, 15.012], [1.976, 0.882, 14.059], [0.839, 8.612, 15.541], [6.173, 7.094, 13.375], [0.157, 3.952, 18.89], [7.013, 2.583, 18.056], [7.31, 1.377, 19.383], [5.938, 3.509, 13.954], [4.319, 8.76, 11.482], [0.773, 7.424, 13.899], [0.086, 3.064, 15.816], [4.448, 3.598, 15.287], [6.222, 5.844, 16.653], [5.038, 5.022, 11.508], [3.474, 9.678, 15.509], [1.814, 10.198, 15.448]]}, "structure_after_r2SCAN": {"cell_angstrom": [10.5, 10.5, 28.0], "elements": "O Si Si O O O Si O O O O Si O Si Si O Si Si O O O Si Si O O O O O O O O O Si O O O Si Si O O O Si O O O O Si O Si O Si O O O O Si O O Si Si O O Si Si O O Si O Si O O O Hf O O Hf O O Hf O O O Hf Hf Hf O O Hf O O Hf O O Hf O O O Hf O O O O O O Hf Hf O O O O O O O O O O O Hf Hf O O O O O O Hf Hf O O Hf O O Hf Hf Hf O O O O Hf O Hf Hf Hf O O Mg O O O O Ti O Ti O Mg Ti Mg O O O Mg O Ti", "tags": "11011110011110101111101110110111100101000000001100000110011111001001000012212211222112212211122211111112211121121222122111212212221122222111122111111111111111111111", "positions_angstrom": [[1.593, 2.545, 9.133], [2.526, 5.994, 10.775], [0.545, 3.571, 8.608], [9.192, 1.292, 13.673], [10.484, 4.281, 9.95], [6.995, 0.339, 12.617], [5.932, 0.558, 13.821], [4.433, 6.752, 5.022], [5.133, 9.379, 5.517], [8.625, 6.519, 9.488], [4.906, 5.527, 9.273], [6.799, 2.746, 10.741], [3.097, 4.568, 11.085], [8.955, 9.348, 6.658], [9.842, 8.992, 11.366], [5.259, 4.156, 5.077], [0.001, 4.87, 11.465], [8.156, 6.587, 11.037], [10.336, 8.665, 9.84], [3.784, 1.348, 9.261], [8.22, 2.364, 11.424], [8.358, 6.497, 7.912], [2.933, 0.744, 12.746], [5.789, 3.261, 11.87], [4.466, 1.043, 13.271], [4.256, 7.725, 7.459], [6.981, 4.037, 9.736], [0.414, 4.028, 12.785], [6.817, 6.023, 7.835], [5.522, 8.734, 12.544], [9.022, 5.442, 11.778], [9.309, 0.028, 11.313], [5.164, 0.542, 9.213], [9.848, 2.943, 7.634], [9.446, 10.3, 7.872], [2.958, 9.701, 12.25], [4.066, 5.213, 5.456], [2.306, 1.355, 9.864], [5.896, 3.523, 7.488], [5.955, 1.586, 5.562], [10.474, 4.151, 5.345], [6.244, 3.152, 5.942], [1.408, 8.662, 7.695], [2.59, 8.597, 5.454], [10.284, 9.016, 5.733], [8.441, 7.936, 7.232], [4.702, 8.946, 15.591], [0.385, 8.79, 12.521], [6.064, 0.06, 6.176], [7.864, 3.404, 5.755], [1.165, 8.214, 6.162], [2.559, 4.74, 5.008], [1.379, 4.453, 7.511], [4.943, 9.629, 9.97], [2.427, 1.575, 11.465], [1.242, 4.994, 5.959], [0.971, 6.608, 5.991], [2.565, 6.486, 9.189], [8.456, 0.983, 12.252], [0.384, 9.601, 8.657], [5.428, 3.607, 18.323], [6.313, 1.459, 9.879], [9.262, 3.897, 6.42], [3.867, 6.323, 8.248], [1.415, 0.091, 9.402], [5.434, 0.229, 7.676], [4.122, 8.143, 5.861], [1.023, 6.186, 11.42], [6.134, 4.733, 8.549], [9.126, 5.378, 7.062], [7.634, 10.082, 6.019], [3.843, 5.244, 7.054], [4.044, 5.546, 15.2], [5.277, 7.596, 20.952], [5.276, 10.319, 20.758], [0.314, 7.492, 17.061], [8.776, 7.595, 20.95], [7.028, 5.109, 22.713], [8.528, 2.313, 15.164], [9.911, 6.054, 14.618], [8.779, 10.319, 20.758], [0.026, 2.668, 22.763], [8.776, 3.816, 22.34], [8.893, 5.27, 18.638], [5.352, 10.31, 18.481], [3.525, 5.11, 22.713], [8.774, 2.345, 20.95], [0.701, 4.653, 14.651], [3.526, 7.918, 22.765], [7.026, 2.668, 22.768], [8.698, 10.366, 18.595], [3.576, 5.089, 17.121], [7.971, 3.896, 17.337], [8.778, 9.065, 22.342], [0.027, 7.918, 22.764], [0.027, 10.36, 22.715], [8.522, 8.052, 11.586], [0.374, 2.349, 17.572], [6.594, 1.811, 14.647], [5.24, 5.431, 13.471], [8.896, 6.577, 17.08], [3.495, 6.219, 19.204], [2.236, 5.891, 14.335], [0.025, 5.11, 22.713], [1.777, 3.815, 22.339], [7.846, 5.811, 15.537], [8.66, 1.307, 17.016], [4.859, 8.887, 17.192], [7.026, 10.358, 22.715], [1.336, 0.542, 16.846], [1.034, 5.6, 16.76], [8.778, 5.069, 20.755], [3.448, 0.425, 18.987], [1.777, 10.318, 20.758], [5.277, 5.07, 20.757], [5.277, 2.345, 20.952], [7.068, 6.115, 19.133], [5.277, 3.816, 22.34], [7.026, 6.481, 21.239], [3.618, 7.042, 11.452], [5.438, 1.355, 17.144], [0.131, 6.388, 19.068], [1.777, 2.344, 20.95], [10.111, 9.104, 18.146], [3.526, 2.669, 22.766], [3.526, 1.229, 21.241], [1.884, 5.042, 18.484], [7.027, 7.917, 22.767], [1.776, 5.069, 20.756], [1.777, 9.065, 22.34], [0.065, 1.0, 19.11], [7.103, 9.321, 18.582], [0.026, 6.48, 21.239], [5.277, 9.066, 22.342], [0.025, 1.23, 21.24], [1.776, 7.596, 20.948], [3.526, 10.359, 22.716], [4.686, 7.533, 14.816], [2.202, 3.065, 17.837], [1.663, 9.996, 18.644], [6.595, 6.375, 11.47], [7.026, 1.23, 21.241], [3.526, 6.481, 21.239], [5.248, 5.592, 18.378], [7.418, 7.226, 14.262], [7.776, 4.068, 14.58], [3.979, 2.946, 16.924], [2.001, 8.275, 17.859], [5.842, 9.88, 14.925], [1.844, 0.924, 13.942], [0.649, 8.561, 15.336], [6.027, 7.117, 13.205], [-0.084, 3.87, 18.71], [6.749, 2.496, 17.793], [7.048, 1.333, 19.155], [5.828, 3.491, 13.824], [4.204, 8.771, 11.38], [0.739, 7.376, 13.669], [-0.078, 3.043, 15.704], [4.304, 3.58, 15.1], [5.997, 5.818, 16.448], [4.959, 4.999, 11.418], [3.26, 9.645, 15.323], [1.591, 10.161, 15.238]]}, "run_times": ["melt and quench of 2 cells with the learned potential PET-MAD, 64 runs (164 atoms): 3,174 to 5,339 s each on 4 vCPUs (AMD EPYC, Intel Xeon).", "r²SCAN relaxation, 128 runs (164 atoms): 105 to 850 s each on 16 vCPUs (AMD EPYC, Intel Xeon).", "HSE06 single point, 4 runs (164 atoms): 424 to 1,184 s each on 16 vCPUs (AMD EPYC, Intel Xeon)."]}